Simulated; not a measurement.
{"formula": "Fe2RhAu", "space_group": "Pmmm", "property": "magnetic ground state among collinear orders", "method": {"name": "r²SCAN", "program": "dft", "known_error": "On metals of V to Ni other than oxides and halides in our tests, it told rightly whether a magnet has a net moment or is an antiferromagnet in 82 of 96, made strong magnets' net moments 14% too large on average, and gave moments to 13 of 22 that have no magnetic order. Its competing phases and elements may have used any of our builds. Put on one zero, their energies agreed within 0.13 meV per atom in nine of ten, but about one magnetic run in fifty ended in another state."}, "notes": ["The moments are spins alone, and a site's is that within a sphere whose radius is about 0.4 of its atom's shortest bond.", "The values with spin–orbit coupling rest on a further run, with no atom moved and the spins started along c. All the others leave it out.", "Moments that are too large can reverse the polarisation's sign, as they do in iron.", "r²SCAN puts the magnetic metals Cr, Fe and Co too low in energy beside many of their compounds, so one that has been made can seem unstable, most of all where that element is among its competing phases.", "In our tests r²SCAN made most magnetic metals' net moments too large, a few by over half. A weak moment can be several times too large, and even a large one may not be real.", "The magnetic orders were compared without spin–orbit coupling, which is strong on Rh, and can change which is lowest."], "caution": "Some of these results are doubtful; see the notes after them.", "values": {"magnetic_order": "ferromagnetic", "kind_of_order_is_decided_in_this_method": true, "net_moment_μB_per_formula_unit": 7.17, "magnetisation_T": 1.47, "site_moments_μB": {"Fe": 3.23, "Rh": 0.83, "Au": 0.08}, "spin_polarisation_at_fermi_level_percent": -66, "with_spin_orbit": {"sizes_of_spin_moments_μB": {"Fe": 3.25, "Rh": 0.84}, "net_spin_moment_μB_per_formula_unit": 7.23}, "without_it_on_the_same_k_points": {"sizes_of_spin_moments_μB": {"Fe": 3.25, "Rh": 0.84}, "net_spin_moment_μB_per_formula_unit": 7.23}, "list_of_orders": [{"order": "parallel spins", "energy_meV_per_magnetic_atom": 0}, {"order": "spins opposed in none of the Fe–Fe pairs at 2.51 Å, all at 2.84 Å, none at 3.01 Å and none at 3.63 Å", "energy_meV_per_magnetic_atom": 12.8}, {"order": "spins opposed in none of the Fe–Fe pairs at 2.51 Å, none at 2.84 Å, none at 3.01 Å and all at 3.63 Å", "energy_meV_per_magnetic_atom": 27}, {"order": "spins opposed in none of the Fe–Fe pairs at 2.51 Å, none at 2.84 Å, all at 3.01 Å and none at 3.63 Å", "energy_meV_per_magnetic_atom": 53}, {"order": "spins opposed in all of the Fe–Fe pairs at 2.51 Å, none at 2.84 Å, none at 3.01 Å and none at 3.63 Å", "energy_meV_per_magnetic_atom": 76}]}, "structure": {"cell": {"a": 2.84, "b": 3.631, "c": 5.508}, "sites": [["Fe", "2q", 0, 0, 0.226], ["Rh", "1f", 0.5, 0.5, 0], ["Au", "1h", 0.5, 0.5, 0.5]], "relaxed_in": "r²SCAN", "starting_structure": "a calculated one from the Alexandria database"}, "ground_state": {"method": "r²SCAN", "program": "dft", "energy_above_hull_meV_per_atom": 114}, "notes_on_the_results": {"notes": ["By their coarse meshes of k-points, the list's energies can be several meV off.", "The polarisation is averaged over about 0.1 eV, and is negative since it favours the minority spin.", "This is the lowest state found from 18 collinear starts. The list's distances and energies, per Fe, are from rougher runs with fewer k-points, on the structure relaxed from parallel spins. With the two compared states relaxed and with the full k-points, the best other state lies 4.8 meV per Fe higher. The list leaves out further states, from +76 up.", "The best other state, which lay at +12.8 meV per Fe in the rougher runs, has relaxed into a structure that differs from the ground state's by a strain of up to 1.7% and shifts of up to 0.03 Å. A start with parallel spins that is relaxed from there reaches no clearly lower form."]}}